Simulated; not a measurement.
{"formula": "ZnSiP2", "space_group": "I-42d", "property": "point defect", "of": {"defect": "Si vacancy"}, "method": {"name": "r²SCAN supercell at one k-point, searched from several starting structures in PBEsol, corrected for its size, and set against HSE06's band edges", "program": "VASP 6.6.1, with our DFT code for the band edges and the permittivity, and pydefect 0.10.1 for the correction", "known_error": "This sort of defect wasn't checked systematically, but donors' levels deeper than 0.1 eV were 0.4 eV from measured ones on average, and anion vacancies' 0.6 eV; formation energies were 0.5 eV off for Schottky and Frenkel pairs, nearly all in halides, and a like calculation of neutral oxygen vacancies was 0.8 eV off."}, "notes": ["Charges from +2 to −4 were calculated, in a supercell of 48 atoms whose images lie 10.0 Å apart. There, at one mean-value k-point, away from Γ, VASP relaxed 46 defect structures with PBEsol, and then, with r²SCAN, the best at each charge that the defect held. A relaxation stops, often at its first step in the second functional, once it is predicted to gain under 4 meV more in the first or 8 meV in the second, and that gain is counted. One that runs out of steps may have up to 50 meV left. The size correction (after Kumagai and Oba) uses a static permittivity of 11.2 to 11.3 by axis.", "The remaining notes are on the crystal's structure and ground state.", "The gap in r²SCAN is typically 20 to 30% too narrow, by our tests."], "caution": "Some of these results are doubtful; see the notes after them.", "structure": {"cell": {"a": 5.378, "c": 10.466}, "sites": [["Zn", "4a", 0, 0, 0], ["Si", "4b", 0, 0, 0.5], ["P", "8d", 0.2668, 0.25, 0.125]], "relaxed_in": "r²SCAN", "starting_structure": "a calculated one from the Open Quantum Materials Database"}, "values": {"host_band_gap_eV": 1.99, "stable_charges": [2, 1, 0, -3], "further_charges_may_be_stable": true, "transition_levels": [{"charges": "+2/+1", "above_valence_band_eV": 0.46, "below_conduction_band_eV": 1.52}, {"charges": "+1/0", "above_valence_band_eV": 0.84, "below_conduction_band_eV": 1.14}, {"charges": "0/-3", "above_valence_band_eV": 1.76, "below_conduction_band_eV": 0.23}], "formation_energy_with_fermi_level_at_valence_band_top_eV": {"+2": 1.25, "+1": 1.71, "0": 2.55, "-1": 4.63, "-2": 6.11, "-3": 7.83, "-4": 9.98}, "formation_energy_with_fermi_level_in_mid_gap_eV": 2.55, "growth_for_these_energies": {"favours_the_defect": "most", "chemical_potentials_from_elements_at_0_K_eV": {"Si": -0.62}, "in_equilibrium_with": ["solid ZnP₂ from the Materials Project"]}, "opposite_growth": {"chemical_potentials_from_elements_at_0_K_eV": {"Si": 0.0}, "in_equilibrium_with": ["elemental Si"], "adds_to_formation_energy_eV": 0.62}, "unpaired_electrons": {"+2": 0, "+1": 1, "0": 0, "-3": 1}, "capture_of_a_carrier": {"charge_before": 1, "captures": "electron", "zero_phonon_line_eV": 1.14, "relaxation_energy_eV": 0.47, "mean_phonon_energy_meV": 28, "huang_rhys_factor": 16.7, "classical_barrier_to_nonradiative_capture_eV": 0.24, "emission_peak_if_radiative_eV": 0.67, "emission_width_at_300_K_eV": 0.38}}, "ground_state": {"method": "r²SCAN", "program": "our DFT code", "energy_above_hull_meV_per_atom": 0, "magnetic_order": "none"}, "notes_on_the_results": {"notes": ["Aligned by the mean electrostatic potential, HSE06's valence-band top lies 0.33 eV below r²SCAN's, and its conduction-band bottom 0.10 eV above r²SCAN's, whose gap is 1.57 eV with the supercell's settings. Unless it is said below, a deep level stays put while those edges move, so its depth changes by that edge's shift.", "The level (0/−3) takes more than one electron at once (negative U), and there the charge −1 lies 0.31 eV higher and −2 lies 0.03 eV higher.", "At a charge of −3, with one unpaired electron and 63% of the atoms' spin on two P, its 4 nearest P (at first 2.26 Å away) move about 0.15 Å inwards. At a charge of 0, one P atom nearby moves 2.2 Å, into the empty site, and then has 3 P at 2.22 to 2.26 Å. At a charge of +1, with one unpaired electron and 46% of the atoms' spin on one Si, one P atom nearby moves 2.1 Å, into the empty site, and then has 3 P at 2.22 to 2.25 Å. At a charge of +2, one P atom nearby moves 2.1 Å, into the empty site, and then has 3 P at 2.22 to 2.24 Å.", "At a charge of +1 the defect can capture an electron from the conduction-band bottom, which frees 1.14 eV. The atoms then move, by 3.1 amu^½ Å in mass-weighted distance, and give 0.47 eV to phonons, so the emission peaks at 0.67 eV. Of that relaxation, 0.03 eV is the correction for the cell's size, mostly for the ions' polarisation beyond it. The motion and its forces are only those within the cell. By the forces that set off that motion, the phonons' mean energy is 28 meV, and so the Huang–Rhys factor is 17. That makes the band 0.27 eV wide at half its height in the cold, and 0.38 eV at 300 K. The two states' parabolas cross 0.24 eV up, which is the classical barrier to capture without light. Any error in HSE06's gap passes into these energies. Stiff modes rule the phonons' mean energy, so the Huang–Rhys factor is a lower bound. In our tests in GaN, this method's emission peaks were 0.15 to 0.9 eV too low.", "At a charge of −2 or above, the vacancy's holes can bond the anions around it in many ways. So further starting structures brought those anions together, or moved one towards the empty site. The most promising new structures, if any, were also relaxed in r²SCAN, and count where it finds them clearly lower. A still lower one isn't ruled out. That near the conduction-band bottom, and at so high a charge, (0/−3) may not lie in the gap at all, given the error of the correction for the cell's size.", "With the Fermi level at the conduction-band bottom, Zn on Si's site and a distant vacancy of Zn together cost 2.2 eV less, so there this vacancy may turn into such a pair. The closed shell at a charge of −4 didn't come out stable, but may be, since in r²SCAN the size correction and the valence-band top's move to HSE06's come to over two thirds of its level's height.", "The size correction reaches 3.7 eV, so the energy at a charge of −3 and −4 is less sure. At a charge of 0, +1 and +2 it has in effect become P on Si's site beside a vacancy of P. No barrier to that change was calculated, so a plain vacancy may persist, with other levels. Only the nearest neighbours are listed, so longer bonds may be left out."]}, "run_times": {"this_property": ["Our DFT code, r²SCAN single point (8 atoms, 75 k-points): 4 s on 4 vCPUs (AMD EPYC).", "Our DFT code, HSE06 single point with band energies (8 atoms, 75 k-points, bands at 2 k-points): 25 s on 16 vCPUs (AMD EPYC).", "Our DFT code, r²SCAN single point with band energies (8 atoms, 147 k-points, bands at 4 k-points): 4 s on 4 vCPUs (AMD EPYC).", "Our DFT code, r²SCAN DFPT Γ-point phonons, permittivity and Born charges with their ground state (8 atoms, 5×5×5 k-mesh, further k-points of its own for the field's response): 18 s on 16 vCPUs (AMD EPYC).", "pydefect, finite-size charge corrections, 47 runs: 2 to 3 s each on 4 vCPUs, summing to 1.7 min.", "Its runs, timed or not, include those on the perfect crystal, and any on an element, but not those behind its hull of competing phases."]}}